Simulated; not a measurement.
{"formula": "PtP2S6", "space_group": "C2", "property": "band gap", "method": {"name": "HSE06, without phonons or spin–orbit coupling, but for the values that name the coupling", "program": "dft", "known_error": "In our tests on nine compounds of Pd, Pt or Ir without moments, none an oxide, fluoride or chloride, HSE06 missed the measured gap by 0.3 eV on average, either way."}, "notes": ["HSE06's band edges were sought on its k-mesh, at points where the ground state's bands lie at or near their edges, and where its own levels pointed to a narrower gap. So a place that symmetry doesn't fix is usually taken from those bands, and is only rough.", "The change that spin–orbit coupling makes to the gap is from HSE06 made self-consistent with it.", "Coordinates of k are in the reciprocal axes of the conventional cell."], "values": {"band_gap_eV": 1.91, "gap_type": "indirect", "valence_top_at": "near k = (0.39, 1, −0.22)", "conduction_bottom_at": "near k = (0.34, 0, −0.24)", "least_direct_gap_eV": 2.14, "least_direct_gap_at": "near k = (0, 0.8, 0.5)", "band_gap_with_spin_orbit_eV": 1.86, "least_direct_gap_with_spin_orbit_eV": 2.15}, "structure": {"cell": {"a": 5.784, "b": 10.016, "c": 6.705, "beta": 106.22}, "sites": [["Pt", "2a", 0, 0, 0], ["P", "4c", 0.0548, 0.6667, 0.1679], ["S", "4c", 0.2378, 0.8411, 0.2447], ["S", "4c", 0.2372, 0.1596, 0.2427], ["S", "4c", 0.2398, -0.0002, 0.7568]], "relaxed_in": "r²SCAN+rVV10", "starting_structure": "a calculated one from the Alexandria database"}, "ground_state": {"method": "r²SCAN+rVV10", "program": "dft", "energy_above_hull_meV_per_atom": 8, "band_gap_eV": 1.26, "band_gap_with_spin_orbit_eV": 1.2, "magnetic_order": "none"}, "run_times": {"this_property": ["HSE06 single point with band energies, 2 runs (9 atoms): 13 s (3×3×3 k-mesh, bands at 3 k-points) and 54 s (100 k-points, bands at 11 k-points) on 16 vCPUs (AMD EPYC).", "HSE06+SOC single point with band energies (9 atoms, 3×3×3 k-mesh, bands at 3 k-points): 91 s on 16 vCPUs (AMD EPYC).", "Together these used 42 vCPU-minutes."]}}